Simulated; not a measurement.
{"formula": "Co2Ta9Se6", "space_group": "P-62m", "property": "magnetic moments under pressure", "method": {"name": "r²SCAN, from cells of slightly less and more volume with the shape and atoms relaxed, at 0 K", "program": "dft", "known_error": "In our tests of r²SCAN on three strongly magnetic metals, the net moment's fall with pressure was within 12% of the measured one in two of them, but three times too small in YFe₂, and in 29 crystals whose d ln m/d ln V was 1 or more, another meta-GGA found no magnetic order in half, and typically differed by a factor of two in the rest."}, "notes": ["The values leave out spin–orbit coupling.", "The remaining notes are on the crystal's structure and ground state.", "r²SCAN can give a metal moments that are too large, or that the real one lacks, and can choose the wrong order."], "structure": {"cell": {"a": 10.431, "c": 3.433}, "sites": [["Co", "2c", "1/3", "2/3", 0], ["Ta", "3f", 0.456, 0, 0], ["Ta", "6k", 0.2054, 0.732, 0.5], ["Se", "3f", 0.7105, 0, 0], ["Se", "3g", 0.2643, 0, 0.5]], "relaxed_in": "r²SCAN", "starting_structure": "a guess, made by putting other elements into another crystal's structure, and relaxing or resizing it with learned potentials"}, "values": {"log_moment_slope_with_log_volume": 1.56, "hydrostatic_bulk_modulus_GPa": 117}, "ground_state": {"method": "r²SCAN", "program": "dft", "energy_above_hull_meV_per_atom": 16, "magnetic_order": "antiferromagnetic"}, "notes_on_the_results": {"notes": ["With 2% less and more volume (steps of 0.02 in ln V), and the shape and atoms relaxed, in the same magnetic order, the pressure changes by +2.47 and −2.20 GPa, which is a bulk modulus of 117 GPa. Each 1% of volume changes a by 0.35% and c by 0.30%.", "The integral of the spin density's size, which is 0.18 μB per atom, changes by −2.92% when squeezed and by +3.33% when stretched, so d ln m/d ln V is 1.56."]}, "run_times": {"this_property": ["r²SCAN relaxation in a fixed cell, 5 runs (34 atoms, 175 k-points, spin-polarised): from 3.0 min (3 steps) to 14 min (5 steps) on 16 vCPUs (Intel Xeon), summing to 31 min."]}}